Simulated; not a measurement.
{"formula": "HfZrAu2Ga2", "space_group": "P-6m2", "property": "relaxed structure and formation energy", "method": {"name": "r²SCAN", "program": "our DFT code", "known_error": "On alloys and other crystals with few anions or none in our tests, it missed measured formation enthalpies by 0.05 eV per atom and volumes by 1.5% on average. Its competing phases and elements may have used any of our builds. Put on one zero, their energies agreed within 0.13 meV per atom in nine of ten, but about one magnetic run in fifty ended in another state."}, "notes": ["A learned potential took the relaxation's first steps, and DFT finished it. No distortion of lower symmetry was looked for, except any that an order of spins or orbitals brings, so the crystal may be unstable against one.", "In our tests the cohesive energies of 22 transition metals missed by 0.4 eV per atom on average, and a compound carries its elements' errors in proportion.", "The states at the Fermi level are averaged over about 0.1 eV."], "structure": {"cell": {"a": 4.347, "c": 6.703}, "sites": [["Hf", "1a", 0, 0, 0], ["Zr", "1b", 0, 0, 0.5], ["Au", "2h", "1/3", "2/3", 0.2846], ["Ga", "2i", "2/3", "1/3", 0.2091]], "relaxed_in": "r²SCAN", "before_relaxation": {"source": "a calculated one from the Open Quantum Materials Database", "space_group": "P-6m2", "cell": {"a": 4.414, "c": 6.599}, "sites": [["Hf", "1a", 0, 0, 0], ["Zr", "1b", 0, 0, 0.5], ["Au", "2h", "1/3", "2/3", 0.2762], ["Ga", "2i", "2/3", "1/3", 0.2146]]}}, "values": {"formation_energy_eV_per_atom": -0.617, "energy_above_hull_meV_per_atom": 24, "cohesive_energy_eV_per_atom": 4.71, "band_gap_eV": 0.0, "states_at_fermi_level_per_eV_per_atom": 0.3, "unenhanced_sommerfeld_coefficient_mJ_per_K2_per_mol_of_atoms": 0.71, "density_g_per_cm3": 12.16, "volume_Å3_per_atom": 18.28, "magnetic_order": "none", "formation_energy_with_spin_orbit_eV_per_atom": -0.648, "band_gap_with_spin_orbit_eV": 0.0, "states_at_fermi_level_with_spin_orbit_per_eV_per_atom": 0.3, "dimensions_of_bonding": 3, "is_polar": false, "nearest_neighbours_Å": {"Au–Ga": 2.56, "Hf–Ga": 2.87, "Zr–Au": 2.9}, "neighbours": {"Hf": "6 Ga at 2.87 Å, 6 Au at 3.15 Å and 2 Zr at 3.35 Å", "Zr": "6 Au at 2.90 Å, 6 Ga at 3.18 Å and 2 Hf at 3.35 Å", "Au": "3 Ga at 2.56 Å, 1 Au at 2.89 Å, 3 Zr at 2.90 Å and 3 Hf at 3.15 Å", "Ga": "3 Au at 2.56 Å, 1 Ga at 2.80 Å, 3 Hf at 2.87 Å and 3 Zr at 3.18 Å"}, "lowest_mixture_of_other_formulas": [{"formula": "HfAuGa", "space_group": "P6_3mc", "share_of_atoms": 0.5, "formation_energy_eV_per_atom": -0.586, "structure_is_from": "our own calculations"}, {"formula": "ZrAuGa", "space_group": "P-6m2", "share_of_atoms": 0.5, "formation_energy_eV_per_atom": -0.68, "structure_is_from": "the Materials Project"}], "energy_above_that_mixture_meV_per_atom": 16}, "notes_on_the_results": {"notes": ["The values with spin–orbit coupling rest on a further run, with no atom moved. All the others leave it out. In our tests on six compounds, our DFT code and VASP differed by 0.01 eV per atom on average in the coupling's effect on the formation energy. The coupling's change in the states at the Fermi level is only rough, above all near a band's edge, since its tetrahedra aren't corrected for the bands' curvature.", "The hull is built from a list of measured and predicted phases of these elements, in the same method. Most of those were relaxed by a learned potential and then loosely by DFT, which in a few left the potential's cell as it was. Where a further search of such a phase's structure and magnetic order ended lower and lowers the hull, that result counts.", "The formation energy is relative to hcp Hf, ω-Zr (lower in r²SCAN than its usual form), fcc Au and α-Ga.", "The crystal lies 24 meV per atom above another structure of this formula, one from OQMD in space group P-6m2 too but with its atoms arranged differently. That structure has a formation energy of −0.641 eV per atom and 18.3 Å³ per atom, and is listed with 6 atoms in its primitive cell. On its own mesh of k-points, that structure's gap is zero in r²SCAN.", "No lower state came from starting with parallel or opposed spins."]}, "run_times": {"relaxation_and_ground_state": ["The learned potential PET-MAD, first guess at the structure, which DFT may not use (6 atoms): 15 s on 4 vCPUs (AMD EPYC).", "Our DFT code, r²SCAN single point, 8 runs: from 8 s (6 atoms, 8×8×8 k-mesh, light settings) to 21 s (12 atoms, 192 k-points, spin-polarised, light settings) on 4 vCPUs (AMD EPYC), summing to 2.0 min.", "Our DFT code, r²SCAN single point, 2 runs (12 atoms, spin-polarised, light settings): 12 s (256 k-points) and 20 s (192 k-points) on 16 vCPUs (AMD EPYC).", "Our DFT code, r²SCAN relaxation (6 atoms, 486 k-points, 5 steps): 16 s on 4 vCPUs (AMD EPYC).", "Our DFT code, r²SCAN single point with band energies (6 atoms, 486 k-points, bands at 174 k-points): 28 s on 4 vCPUs (AMD EPYC).", "Our DFT code, r²SCAN single point with density of states (6 atoms, 245 k-points, 1,960-point k-mesh for the density of states): 20 s on 4 vCPUs (AMD EPYC).", "Our DFT code, r²SCAN+SOC single point with density of states (6 atoms, 245 k-points, 1,960-point k-mesh for the density of states): 19 s on 16 vCPUs (AMD EPYC).", "Together these used 27 vCPU-minutes."]}}